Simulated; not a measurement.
{"formula": "KCu3S2", "space_group": "C2/m", "property": "relaxed structure and ground state", "method": {"name": "r²SCAN", "program": "ABINIT 10.8.3", "in_general": "The crystal is relaxed with density functional theory in ABINIT, a plane-wave PAW code, using r²SCAN, a meta-GGA functional, with spin. DFT starts from a learned potential's guess (PET-MAD or PET-OMat) where that lies near the starting structure, and from the starting structure too where the guess goes far. A few collinear magnetic orders are tried wherever a moment survives, and the relaxation keeps the starting symmetry unless such an order lowers it. All this is at 0 K, for perfectly ordered crystals, without zero-point energy, spin–orbit coupling, a Hubbard U or long-range dispersion forces. ABINIT's PAW files are the JTH set, which was made with PBE."}, "structure": {"cell": {"a": 14.536, "b": 3.875, "c": 8.258, "beta": 113.05}, "sites": [["K", "4i", 0.1336, 0, 0.043], ["Cu", "4i", 0.0654, 0, 0.4122], ["Cu", "4i", 0.3099, 0, 0.5799], ["Cu", "4i", 0.4058, 0, 0.3615], ["S", "4i", 0.1938, 0, 0.6918], ["S", "4i", 0.4774, 0, 0.7583]], "relaxed_in": "r²SCAN", "starting_structure": "a measured one from the Crystallography Open Database", "before_relaxation": {"space_group": "C2/m", "cell": {"a": 14.773, "b": 3.946, "c": 8.182, "beta": 113.5}, "sites": [["K", "4i", 0.1346, 0, 0.0433], ["Cu", "4i", 0.0606, 0, 0.4021], ["Cu", "4i", 0.3116, 0, 0.5735], ["Cu", "4i", 0.4036, 0, 0.3564], ["S", "4i", 0.1953, 0, 0.6847], ["S", "4i", 0.4796, 0, 0.7605]]}}, "values": {"volume_Å3_per_atom": 17.83, "density_g_per_cm3": 4.56, "formation_energy_eV_per_atom": -0.575, "band_gap_eV": 0.75, "least_direct_gap_eV": 0.83, "magnetic_order": "none"}, "measured": ["Measured at an unlisted temperature: a = 14.773 Å, b = 3.946 Å, c = 8.182 Å and β = 113.50° (Zeitschrift für Naturforschung B 32, 11, 1977; COD 7221193). The relaxed volume is 2.1% smaller. In the measured cell, the relaxed fractional coordinates put every atom within 0.09 Å of its measured place."], "notes_on_the_results": {"notes": ["Relaxed KCu₃S₂: space group C2/m, 12 atoms in the primitive cell, 17.83 Å³ per atom, 4.56 g/cm³", "Neighbours: K has 7 S (2 at 3.20, 2 at 3.25 and 3 at 3.34 Å). Cu1 has 3 S at 2.33 Å and 7 Cu at 2.61 to 2.92 Å. Cu2 has 2 S at 2.22 and 2.30 Å (121° apart) and 5 Cu (2 at 2.59, 2 at 2.64 and 1 at 2.68 Å) [2 more S at 2.95 Å]. Cu3 has 3 S (1 at 2.28 and 2 at 2.35 Å) and 6 Cu at 2.61 to 2.92 Å [1 more S at 3.03 Å]. S1 has 4 Cu (1 at 2.22, 1 at 2.33 and 2 at 2.35 Å) and 3 K (2 at 3.25 and 1 at 3.34 Å). S2 has 4 Cu (1 at 2.28, 1 at 2.30 and 2 at 2.33 Å) and 4 K (2 at 3.20 and 2 at 3.34 Å) [SCu₄K₄ square antiprism]. The shortest K–Cu distance is 3.48 Å and K–K 3.67 Å.", "Formation energy: −0.575 eV per atom, from bcc K (space group Im-3m), fcc Cu (space group Fm-3m) and orthorhombic S₈ (space group Fddd).", "Magnetism: no moments survive from a start with parallel spins.", "Band gap (r²SCAN): 0.75 eV, indirect, from the zone-boundary point k = (1, 0, −0.5) to Γ. The least direct gap is 0.83 eV, at Γ. Here k is in the reciprocal axes of the conventional cell."]}, "run_times": {"this_calculation": ["ABINIT, r²SCAN single point, 3 runs (12 atoms): from 4.6 min (24 k-points, spin-polarised, light settings) to 7.8 min (128 k-points) on 16 vCPUs (Intel Xeon), summing to 20 min.", "The learned potential PET-OMat, finite-difference Hessian to precondition DFT's relaxation (12 atoms): 10 s on 4 vCPUs (Intel Xeon).", "ABINIT, r²SCAN relaxation (12 atoms, 48 k-points, 3 steps): 13 min on 16 vCPUs (Intel Xeon).", "ABINIT, r²SCAN single point with band energies (12 atoms, 108 k-points, bands at 200 k-points): 14 min on 16 vCPUs (Intel Xeon).", "Together these used 12 vCPU-hours."]}}